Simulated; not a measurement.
{"formula": "Ca2N2At", "space_group": "C2/c", "property": "electric field gradients and quadrupole couplings", "method": {"name": "r²SCAN", "program": "dft", "known_error": "In our tests on 74 crystals, none a known magnet or with a U, 83 quadrupole couplings lay typically 10% from the measured ones, but small ones can be far off, and in four salts with nearly degenerate d orbitals Fe's Mössbauer splittings were mostly 1.6 to 3 times too large."}, "notes": ["The gradients are for atoms at rest. Vzz is the tensor's principal value of largest size. A coupling is the size of eQVzz/h, for the isotope's tabulated quadrupole moment Q (Stone, IAEA, INDC(NDS)-0833, 2021).", "Spin–orbit coupling is left out, which can move the gradients at and beside At. In our tests it moved some heavy elements' by next to nothing, and Bi's in Bi₂Se₃ by over half.", "We haven't compared a gradient at At with measurement, so the known error doesn't cover it.", "The remaining notes are on the crystal's structure and ground state.", "Nearly all the compounds of At from which the hull is built are copies of like elements' compounds, so a missing competing phase is likelier than usual.", "Spin–orbit coupling, left out unless a result names it, is strong in At. In our r²SCAN tests it raised four astatides' formation energies by 0.2 eV per At atom, lowered KAtF₄'s by as much, and narrowed the astatides' gaps by up to 0.9 eV.", "r²SCAN can choose the wrong magnetic order, or give one to a crystal that really has none."], "caution": "Some of these results are doubtful; see the notes after them.", "values": {"sites": {"Ca": {"Vzz_1e21_V_per_m2": 2.19, "asymmetry": 0.94, "isotope": "43Ca", "quadrupole_coupling_size_MHz": 2.16, "highest_NQR_line_MHz": 0.42}, "N": {"Vzz_1e21_V_per_m2": -6.92, "asymmetry": 0.09, "Vzz_axis": "at 90° to its shortest bond (to N)", "isotope": "14N", "quadrupole_coupling_size_MHz": 3.42, "highest_NQR_line_MHz": 2.64}, "At": {"Vzz_1e21_V_per_m2": 39.4, "asymmetry": 0.48}}}, "structure": {"cell": {"a": 15.089, "b": 4.27, "c": 6.712, "beta": 100.91}, "sites": [["Ca", "8f", 0.1662, 0.2248, 0.1677], ["N", "8f", 0.2277, 0.3738, 0.5248], ["At", "4e", 0, 0.7479, 0.25]], "relaxed_in": "r²SCAN", "starting_structure": "a guess, made by putting other elements into another crystal's structure, with its cell estimated from like compounds, by learned potentials and a fit to DFT's volumes"}, "ground_state": {"method": "r²SCAN", "program": "dft", "energy_above_hull_meV_per_atom": 29, "magnetic_order": "antiferromagnetic"}, "notes_on_the_results": {"notes": ["Among the atoms of N, Vzz lies along 4 different directions.", "By Löwdin's projections, N's p orbital along the axis of Vzz holds 1.55 electrons, and the two across it 1.21 each on average. These counts move charge from anions to cations, so they compare only between sites with like neighbours, and to about 0.03 electron. In our tests such counts followed large changes of a gradient, but not always those of about 10%.", "The gradients are those of the magnetic state, whose order, uneven filling of the orbitals or slight distortion can give a site a gradient or an asymmetry that the structure's symmetry forbids. Where it makes a site's atoms differ, the largest is given. Vzz runs from −2.06 to +2.19 at Ca. An NQR line leaves out the hyperfine field of that order, which would split it.", "Where the asymmetry is near 1, Vzz's sign and axis say little.", "The remaining notes are on the crystal's structure and ground state.", "In its magnetic order, a distortion shifts atoms by up to 0.01 Å, which is averaged out in the structure that is given.", "In r²SCAN, a gap as narrow as this crystal's is often half the real one, or less."]}, "run_times": {"this_property": ["r²SCAN single point with electric field gradients (20 atoms, 280 k-points, spin-polarised): 5.7 min on 16 vCPUs (Intel Xeon).", "r²SCAN single point (20 atoms, 280 k-points, spin-polarised): 6.5 min on 16 vCPUs (Intel Xeon).", "Together these used 3.3 vCPU-hours."]}}